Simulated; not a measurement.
{"formula": "Ta2Se", "space_group": "C2/m", "property": "orbital make-up of the electronic states", "method": {"name": "r²SCAN, with Löwdin's projections of the states", "program": "our DFT code", "known_error": "In our tests on 61 crystals, our DFT code and VASP agreed within 0.05 eV on a centre and 1 point on a share nine times in ten, but another choice of orbitals often changes a share by 10 to 60% of itself, and typically moves a centre by 0.1 eV, or by 0.3 for an early metal's d and 0.7 for a metal's p."}, "notes": ["Our DFT code projects the states on free atoms' orbitals, made orthogonal by Löwdin's method, and our own script averages over energy, so counts and shares are approximate.", "A shell's centre is the mean energy of the middle 80% of its filled states, over all its element's atoms, and its marks are the means around their 10% and 90% points. Its count includes its share of the bonds, so a formally empty shell has one too.", "Energies are from the Fermi level, and states are counted down to −17 eV. A shell may have gaps between its marks, so its centre is a mean and needn't be a level. Weight in a distant band can pull a mark far out, and the centre too.", "Densities of states are of both spins, and are converged to about 5%, except beside narrow peaks and in dips. Those at the Fermi level are averaged over about 0.1 eV, so beside a steep edge they take in its tail.", "The rest of the states lies in shells that aren't named, such as most elements' outer s, or in no orbital, as between the atoms. Most metals' empty p shells aren't projected on, so their neighbours' counts and shares take in part of that weight.", "These states are calculated without spin–orbit coupling, which would split Se 4p and Ta 5d."], "caution": "The crystal's structure or ground state is in some doubt; see the notes after the results.", "structure": {"cell": {"a": 14.067, "b": 3.41, "c": 9.252, "beta": 91.91}, "sites": [["Ta", "4i", 0.0842, 0, 0.1437], ["Ta", "4i", 0.2452, 0, 0.8762], ["Ta", "4i", 0.2797, 0, 0.3764], ["Ta", "4i", 0.4145, 0, 0.0997], ["Se", "4i", 0.0768, 0, 0.6839], ["Se", "4i", 0.3636, 0, 0.6375]], "relaxed_in": "r²SCAN", "starting_structure": "a calculated one from the Alexandria database"}, "values": {"filled_shells": {"Ta 5d": {"electrons_per_atom": 4.1, "centre_eV": -2.65, "lower_mark_eV": -6.2, "upper_mark_eV": -0.7}, "Se 4p": {"electrons_per_atom": 4.3, "centre_eV": -5.39, "lower_mark_eV": -7.4, "upper_mark_eV": -2.7}}, "states_at_the_fermi_level_per_eV_per_atom": 0.5, "mean_states_per_eV_per_atom_in_ranges_from_the_fermi_level": {"−1.5 to 0 eV": 0.56, "−0.3 to 0 eV": 0.42, "0 to 0.3 eV": 0.57, "0 to 1.5 eV": 0.57}, "shares_at_the_fermi_level_percent": {"Ta 5d": 85, "Se 4p": 8, "the rest": 7}, "states_at_the_fermi_level_per_eV_per_atom_of_its_element": {"Ta 5d": 0.63, "Se 4p": 0.12}}, "ground_state": {"method": "r²SCAN", "program": "our DFT code", "energy_above_hull_meV_per_atom": 47, "magnetic_order": "none"}, "notes_on_the_results": {"notes": ["Within 1.5 eV of the Fermi level the density of states, per eV and atom and averaged over about 0.1 eV, is highest (0.81) at −1.40 eV. Within 1.5 eV of the Fermi level it is lowest (0.39) at −0.15 eV.", "The remaining notes are on the crystal's structure and ground state.", "Another structure of this formula, a measured one (COD 1540056) in space group P4/nmm, lies 41 meV per atom below the crystal."]}, "run_times": {"this_property": ["Our DFT code, r²SCAN single point with density of states (12 atoms, 484 k-points, 2,800-point k-mesh for the density of states): 82 s on 16 vCPUs (AMD EPYC)."]}}